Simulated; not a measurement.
{"formula": "FrPt(SO4)2", "space_group": "P-1", "property": "electric field gradients and quadrupole couplings", "method": {"name": "r²SCAN", "program": "dft", "known_error": "In our tests on 74 crystals, none a known magnet or with a U, 83 quadrupole couplings lay typically 10% from the measured ones, but small ones can be far off, and in four salts with nearly degenerate d orbitals Fe's Mössbauer splittings were mostly 1.6 to 3 times too large."}, "notes": ["The gradients are for atoms at rest. Vzz is the tensor's principal value of largest size. A coupling is the size of eQVzz/h, for the isotope's tabulated quadrupole moment Q (Stone, IAEA, INDC(NDS)-0833, 2021). A site's number counts its element's sites in the structure's order.", "Spin–orbit coupling is left out, which can move the gradients at and beside Pt. In our tests it moved some heavy elements' by next to nothing, and Bi's in Bi₂Se₃ by over half.", "We haven't compared a gradient at Fr with measurement, so the known error doesn't cover it.", "The gradients are those of the magnetic state, whose order, uneven filling of the orbitals or slight distortion can give a site a gradient or an asymmetry that the structure's symmetry forbids. Where it makes a site's atoms differ, the largest is given. An NQR line leaves out the hyperfine field of that order, which would split it.", "The remaining notes are on the crystal's structure and ground state.", "Nearly all the compounds of Fr from which the hull is built are copies of like elements' compounds, so a missing competing phase is likelier than usual.", "With spin–orbit coupling a gap in r²SCAN is usually too narrow, so it needn't be nearer the real one than the gap without.", "The magnetic orders were compared without spin–orbit coupling, which is strong on Pt, and can change which is lowest.", "r²SCAN can choose the wrong magnetic order, or give one to a crystal that really has none."], "caution": "Some of these results are doubtful; see the notes after them.", "values": {"sites": {"Fr": {"Vzz_1e21_V_per_m2": 9.55, "asymmetry": 0.77}, "Pt": {"Vzz_1e21_V_per_m2": null}, "S": {"Vzz_1e21_V_per_m2": -5.08, "asymmetry": 0.92, "isotope": "33S", "quadrupole_coupling_size_MHz": 8.52, "highest_NQR_line_MHz": 4.83}, "O1": {"Vzz_1e21_V_per_m2": 13.9, "asymmetry": 0.36, "Vzz_axis": "at 16° to its shortest bond (to S)", "isotope": "17O", "quadrupole_coupling_size_MHz": 8.61, "highest_NQR_line_MHz": 2.52}, "O2": {"Vzz_1e21_V_per_m2": 14.0, "asymmetry": 0.39, "Vzz_axis": "at 16° to its shortest bond (to S)", "isotope": "17O", "quadrupole_coupling_size_MHz": 8.64, "highest_NQR_line_MHz": 2.52}, "O3": {"Vzz_1e21_V_per_m2": 12.3, "asymmetry": 0.13, "Vzz_axis": "towards a neighbouring S", "isotope": "17O", "quadrupole_coupling_size_MHz": 7.6, "highest_NQR_line_MHz": 2.27}, "O4": {"Vzz_1e21_V_per_m2": 12.0, "asymmetry": 0.13, "Vzz_axis": "towards a neighbouring S", "isotope": "17O", "quadrupole_coupling_size_MHz": 7.44, "highest_NQR_line_MHz": 2.22}}}, "structure": {"cell": {"a": 4.243, "b": 5.298, "c": 9.265, "alpha": 78.27, "beta": 90.01, "gamma": 76.4}, "sites": [["Fr", "1a", 0, 0, 0], ["Pt", "1g", 0, 0.5, 0.5], ["S", "2i", 0.4615, 0.6226, 0.7229], ["O", "2i", 0.2125, 0.7246, 0.5906], ["O", "2i", 0.2473, 0.5748, 0.3247], ["O", "2i", 0.3335, 0.4674, 0.8449], ["O", "2i", 0.4427, 0.1483, 0.2493]], "relaxed_in": "r²SCAN", "starting_structure": "a guess, made by putting other elements into another crystal's structure, with its cell estimated from like compounds, by learned potentials and a fit to DFT's volumes"}, "ground_state": {"method": "r²SCAN", "program": "dft", "energy_above_hull_meV_per_atom": 4, "magnetic_order": "antiferromagnetic"}, "notes_on_the_results": {"notes": ["In 10²¹ V/m², Vzz comes out as −36.1 (asymmetry 0.09) at Pt. That isn't given as a value, since it's what is left of large parts that cancel, on which our codes have disagreed.", "By Löwdin's projections, O1's p orbital along the axis of Vzz holds 1.42 electrons, and the two across it 1.74 each on average; O2's p orbital along the axis of Vzz holds 1.42 electrons, and the two across it 1.75 each on average; O3's p orbital along the axis of Vzz holds 1.47 electrons, and the two across it 1.76 each on average. These counts move charge from anions to cations, so they compare only between sites with like neighbours, and to about 0.03 electron. In our tests such counts followed large changes of a gradient, but not always those of about 10%.", "Where the asymmetry is near 1, Vzz's sign and axis say little.", "The remaining notes are on the crystal's structure and ground state.", "Without a U, the gap in r²SCAN of a compound with moments on an open d shell can be several times too narrow."]}, "run_times": {"this_property": ["r²SCAN single point with electric field gradients (24 atoms, 120 k-points, spin-polarised): 54 s on 16 vCPUs (Intel Xeon).", "r²SCAN single point (24 atoms, 120 k-points, spin-polarised): 57 s on 16 vCPUs (Intel Xeon).", "Together these used 30 vCPU-minutes."]}}